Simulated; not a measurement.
{"formula": "Na3CrV2S6", "space_group": "C2/m", "property": "band gap", "method": {"name": "HSE06, without phonons or spin–orbit coupling", "program": "dft", "known_error": "In our tests on 44 magnetic insulators of 3d metals, HSE06 missed the measured gap, mostly an edge of absorption, by 0.7 eV on average, and was usually too wide."}, "notes": ["HSE06 can open a false gap in a magnetic chalcogenide, pnictide or intermetallic compound of V, Cr, Fe, Co or Ni that is really a metal, or make a real gap far too wide: in one of our tests three times the measured one.", "Coordinates of k are in the reciprocal axes of the conventional cell.", "The remaining notes are on the crystal's structure and ground state.", "r²SCAN can choose the wrong magnetic order, or give one to a crystal that really has none."], "caution": "The crystal's structure or ground state is in some doubt; see the notes after the results.", "values": {"band_gap_eV": 1.74, "gap_type": "direct", "valence_top_at": "Γ", "conduction_bottom_at": "Γ", "least_direct_gap_eV": 1.74}, "structure": {"cell": {"a": 6.23, "b": 10.692, "c": 6.827, "beta": 107.69}, "sites": [["Na", "2a", 0, 0, 0], ["Na", "4g", 0, 0.3308, 0], ["Cr", "2d", 0, 0.5, 0.5], ["V", "4h", 0, 0.1623, 0.5], ["S", "4i", 0.2404, 0, 0.7068], ["S", "8j", 0.2312, 0.3343, 0.7033]], "relaxed_in": "r²SCAN", "starting_structure": "a calculated one from the Alexandria database"}, "ground_state": {"method": "r²SCAN", "program": "dft", "energy_above_hull_meV_per_atom": 4, "band_gap_eV": 0.1, "magnetic_order": "ferromagnetic", "kind_of_order_is_decided_in_this_method": false}, "notes_on_the_results": {"notes": ["Both edges belong to the majority spin.", "The valence bands are as high at the zone-boundary point k = (0, 1, 0), to within 0.01 eV.", "The conduction bands are as low at the zone-boundary point k = (0, 0, 0.5), to within 0.01 eV.", "The remaining notes are on the crystal's structure and ground state.", "The magnetic order is undecided, since the lowest states are too close to rank with confidence.", "The gap depends on the order: in r²SCAN and on the same k-points, another state, with opposed spins and no net moment, has a gap that is 0.11 eV wider.", "Calculated moments can open a gap as narrow as this crystal's in one that is really a metal, as r²SCAN's do in TaSe₂, though a real gap may also be wider."]}, "run_times": {"this_property": ["HSE06 single point with band energies (12 atoms, 36 k-points, bands at 6 k-points, spin-polarised): 45 s on 16 vCPUs (Intel Xeon)."]}}